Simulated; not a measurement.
{"formula": "SrCa3(CO3)4", "space_group": "R32", "property": "lattice thermal conductivity", "of": {"temperature_K": 300}, "method": {"name": "harmonic phonons by finite displacements in r²SCAN", "program": "Our DFT code for the forces and phonopy 4.13 for the interpolation, with our own scripts for the force constants and sums", "known_error": "In our tests of r²SCAN, 11 of 136 crystals with a measured structure had an imaginary mode, and in 7 crystals whose lowest mode was at 20i to 73i cm⁻¹, VASP's lay within 9 cm⁻¹ of it."}, "notes": ["Wavevectors q are in the reciprocal axes of the conventional cell. After ≡ comes the shortest equivalent one.", "The remaining notes are on the crystal's structure and ground state.", "The gap in r²SCAN is typically 20 to 30% too narrow, by our tests."], "structure": {"cell": {"a": 10.159, "c": 8.736}, "sites": [["Sr", "3a", 0, 0, 0], ["Ca", "9d", 0.5324, 0, 0], ["C", "3b", 0, 0, 0.5], ["C", "9e", 0.466, 0, 0.5], ["O", "9e", 0.5929, 0, 0.5], ["O", "9e", 0.8735, 0, 0.5], ["O", "18f", 0.0072, 0.2064, 0.8262]], "relaxed_in": "r²SCAN", "starting_structure": "a calculated one from the Alexandria database"}, "values": {"conductivity_W_per_m_K": null}, "ground_state": {"method": "r²SCAN", "program": "our DFT code", "energy_above_hull_meV_per_atom": 19, "magnetic_order": "none"}, "notes_on_the_results": {"notes": ["No conductivity was calculated, since the Boltzmann equation needs every phonon to be real.", "There are imaginary modes at 3 of the 4 wavevectors that were calculated. The lowest calculated mode is 61i cm⁻¹ at q = (0, 1/2, 1) ≡ (1/2, 1/2, 0). It has 86% of its kinetic energy on O. O moves furthest. So the crystal would distort at 0 K, unless zero-point motion prevents it. Heat can make such a structure stable, which harmonic phonons can't show."]}, "run_times": {"this_property": ["Our DFT code, r²SCAN single point (20 atoms, 4×4×4 k-mesh): 17 s on 4 vCPUs (AMD EPYC).", "Our DFT code, r²SCAN single point, 101 runs: from 6 s (20 atoms, 4×4×4 k-mesh) to 71 s (40 atoms, 32 k-points) on 16 vCPUs, summing to 40 min.", "Our DFT code, r²SCAN DFPT permittivity and Born charges with their ground state (20 atoms, 54 k-points, further k-points of its own for the field's response): 12 s on 16 vCPUs (AMD EPYC).", "phonopy, phonon spectrum and thermal properties from given force constants (20 atoms): 5 s on 4 vCPUs (AMD EPYC).", "phonopy, phonon density of states from given force constants (20 atoms): 2 s on 4 vCPUs (AMD EPYC).", "Together these used 11 vCPU-hours."]}}